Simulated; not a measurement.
{"material": "amorphous Hf₄₆Al₃₅Zr₁₉ oxide", "family": "amorphous high-κ oxides", "design": {"base": "Hf", "second": "Al", "second_percent": 35, "third": "Zr", "third_percent": 19, "fourth": null, "fourth_percent": 0, "nitrogen": 0}, "nominal_atomic_percent": {"Al": 12.39, "Hf": 16.28, "O": 64.6, "Zr": 6.73}, "method": "One cell of this glass, which learned potentials quenched from the melt and DFT then relaxed. One cell's values scatter about the glass's. Springs kept the hot anions from pairing. So fast a quench leaves more disorder than a real glass has, and the composition may really crystallise or unmix. VASP then calculated the cells in r²SCAN+rVV10 at one k-point, without spin. A cell counts as relaxed if no force is over 0.15 eV/Å. A learned potential proposes how the ions follow a strain or a field, and directions in which it slides are pinned. That can leave one cell's modulus a fifth too high. The moduli are Voigt's averages, an upper bound. Neighbours are counted within 1.32 times the cation's usual distance to its three nearest anions, and their means are over the cations. The mean bond length averages each kind of bond's median. The formation energy is from the elements' crystals and molecules, whose runs had their own cutoff and k-meshes, with no correction. The electrons' responses are plain r²SCAN's. The spectrum is of independent electrons on a finer mesh, with the empty bands raised by HSE06's shift. Tauc's line is fitted where α is 30,000 to 200,000 per cm, and no gap is given where it ends well below the cells' lowest transitions. The index is at 633 nm, from ε∞ in a finite field, with that spectrum's dispersion.", "check_against_measurements": {"summary": "Against measurements on dense films and bulk glasses of oxides and oxynitrides, this method's mean error, and its root-mean-square error in a change, were: density 1% low and 5% (45 cases); Young's modulus 18% low and 21% (29 cases); index 1% high and 3% (34 cases); dielectric constant κ 3% low and 37% (76 cases); Tauc gap 13% low and 23% (31 cases, and 1 with no value). Over amorphous materials of all sorts, they were 1% high and 2% for 50 bond lengths, and 1% high and 13% for 53 coordination numbers. No formation energy or thermal conductivity was compared.", "properties": {"density": {"bar": "met", "least_change_taken_as_resolved": "12%"}, "Young's modulus": {"bar": "missed, with an error in a change of 21% (23% among films), against a bar of 11% and 64% for predicting no change", "least_change_taken_as_resolved": "26%"}, "refractive index": {"bar": "missed, with an error in a change of 4.1% among films, against a bar of 3.5% and 19% for predicting no change", "least_change_taken_as_resolved": "7%"}, "dielectric constant κ": {"bar": "missed, with an error in a change of 37% (45% among films), against a bar of 15% and 90% for predicting no change", "least_change_taken_as_resolved": "57%"}, "Tauc gap": {"bar": "missed, with an error in a change of 23%, against a bar of 9% and 39% for predicting no change", "least_change_taken_as_resolved": "26%"}, "mean bond length": {"bar": "missed, with an error in a change of 2.7% among films, against a bar of 2% and 22% for predicting no change", "least_change_taken_as_resolved": "4%"}, "mean coordination number": {"bar": "missed, with an error in a change of 13% (15% among films), against a bar of 10% and 69% for predicting no change", "least_change_taken_as_resolved": "17%"}}}, "atoms_in_the_cell": {"Al": 12, "Hf": 16, "O": 64, "Zr": 7}, "density_g_per_cm3": 6.806, "youngs_modulus_gpa": 133.097, "mean_coordination": 5.743, "mean_bond_length_angstrom": 2.02, "formation_energy_ev_per_atom": -3.531, "bulk_modulus_gpa": 110.119, "shear_modulus_gpa": 51.248, "failures": [], "structure_from_the_learned_potential": {"cubic_cell_side_angstrom": 10.589, "positions_angstrom": {"Al": [[9.281, 7.488, 8.472], [7.516, 7.492, 0.235], [10.47, 0.733, 5.754], [2.571, 2.399, 9.649], [4.711, 8.982, 4.13], [4.348, 4.405, 10.536], [0.965, 4.918, 9.957], [6.127, 4.855, 1.843], [2.739, 9.965, 6.386], [7.87, 2.946, 6.292], [1.356, 0.703, 0.874], [5.93, 9.754, 0.107]], "Hf": [[0.617, 7.948, 0.325], [6.236, 6.558, 4.759], [9.177, 5.257, 1.175], [1.189, 5.823, 3.102], [9.533, 2.777, 9.152], [5.269, 1.113, 7.614], [4.017, 4.956, 7.14], [8.168, 10.562, 8.086], [5.211, 3.411, 4.808], [4.191, 0.894, 2.011], [5.871, 8.438, 7.509], [6.996, 0.531, 4.638], [4.137, 7.581, 1.223], [0.672, 10.416, 8.496], [7.273, 2.237, 0.736], [1.509, 9.142, 3.418]], "O": [[2.403, 4.327, 2.873], [7.906, 1.261, 2.6], [5.777, 7.906, 10.353], [7.8, 8.528, 8.253], [2.682, 7.428, 10.329], [7.248, 1.805, 7.668], [4.546, 5.494, 5.371], [0.776, 5.915, 1.046], [1.473, 9.853, 10.367], [7.951, 3.722, 2.011], [2.3, 0.124, 2.426], [10.019, 4.769, 2.924], [5.107, 7.595, 3.122], [9.701, 9.731, 6.802], [8.48, 1.124, 10.051], [0.475, 6.544, 9.207], [4.246, 7.099, 7.798], [5.094, 4.781, 8.975], [0.504, 7.43, 4.301], [10.365, 1.024, 1.611], [3.4, 3.35, 5.969], [8.279, 9.609, 3.907], [7.573, 9.286, 0.79], [8.814, 1.411, 5.426], [5.815, 0.886, 0.731], [5.522, 3.419, 0.893], [3.08, 9.326, 4.776], [5.391, 10.46, 3.491], [10.084, 8.9, 9.286], [9.872, 1.243, 7.818], [0.408, 2.104, 4.45], [1.115, 4.776, 5.018], [8.126, 7.006, 4.564], [2.632, 4.167, 10.054], [1.539, 0.657, 6.625], [9.282, 7.284, 0.755], [6.045, 4.857, 3.563], [5.301, 1.443, 5.669], [2.903, 1.711, 0.648], [4.59, 5.638, 1.15], [7.102, 2.654, 4.523], [10.256, 3.912, 0.094], [0.529, 3.97, 8.344], [6.926, 10.137, 6.474], [9.082, 4.026, 5.328], [5.515, 8.309, 5.509], [4.019, 2.359, 3.475], [8.73, 3.984, 7.63], [4.381, 9.579, 1.092], [0.076, 9.003, 1.976], [0.982, 1.61, 9.629], [8.165, 6.366, 9.366], [9.794, 6.852, 6.87], [3.892, 2.166, 8.556], [7.238, 6.065, 1.277], [6.218, 3.904, 6.64], [6.624, 6.508, 6.969], [7.754, 3.674, 9.934], [4.228, 9.968, 7.29], [6.12, 10.254, 8.952], [1.754, 8.931, 7.466], [0.179, 10.001, 4.571], [2.145, 5.615, 7.298], [2.374, 7.532, 2.404]], "Zr": [[7.046, 4.998, 8.349], [10.533, 4.959, 6.649], [9.486, 8.302, 5.196], [9.121, 2.922, 3.659], [2.379, 7.298, 8.356], [8.961, 10.179, 2.026], [2.151, 3.092, 4.368]]}}, "structure_relaxed_by_dft": {"cubic_cell_side_angstrom": 10.572, "positions_angstrom": {"Al": [[9.289, 7.459, 8.468], [7.502, 7.493, 0.223], [10.449, 0.733, 5.759], [2.541, 2.411, 9.62], [4.705, 8.968, 4.128], [4.336, 4.382, 10.526], [0.956, 4.917, 9.948], [6.145, 4.826, 1.836], [2.742, 9.959, 6.374], [7.858, 2.942, 6.275], [1.345, 0.723, 0.892], [5.902, 9.734, 0.099]], "Hf": [[0.62, 7.951, 0.331], [6.215, 6.547, 4.754], [9.146, 5.263, 1.151], [1.18, 5.792, 3.095], [9.522, 2.766, 9.133], [5.269, 1.115, 7.604], [4.017, 4.941, 7.147], [8.161, 10.537, 8.082], [5.202, 3.417, 4.795], [4.18, 0.897, 2.001], [5.861, 8.425, 7.514], [6.982, 0.533, 4.631], [4.126, 7.553, 1.221], [0.677, 10.398, 8.479], [7.257, 2.217, 0.734], [1.505, 9.116, 3.423]], "O": [[2.388, 4.29, 2.843], [7.869, 1.26, 2.592], [5.762, 7.892, 10.296], [7.804, 8.501, 8.258], [2.669, 7.402, 10.31], [7.244, 1.808, 7.658], [4.544, 5.474, 5.366], [0.764, 5.91, 1.034], [1.482, 9.855, 10.355], [7.908, 3.735, 1.995], [2.295, 0.127, 2.427], [9.994, 4.751, 2.905], [5.091, 7.58, 3.118], [9.701, 9.713, 6.808], [8.472, 1.105, 10.038], [0.454, 6.532, 9.186], [4.227, 7.079, 7.778], [5.095, 4.764, 8.972], [0.493, 7.41, 4.285], [10.338, 1.066, 1.645], [3.4, 3.341, 5.959], [8.271, 9.598, 3.896], [7.536, 9.274, 0.791], [8.789, 1.403, 5.424], [5.79, 0.881, 0.708], [5.505, 3.391, 0.9], [3.078, 9.318, 4.768], [5.376, 10.444, 3.483], [10.086, 8.883, 9.273], [9.866, 1.245, 7.788], [0.4, 2.095, 4.467], [1.129, 4.763, 4.998], [8.112, 6.99, 4.562], [2.621, 4.176, 10.03], [1.547, 0.67, 6.617], [9.264, 7.3, 0.773], [6.037, 4.856, 3.555], [5.308, 1.445, 5.66], [2.89, 1.725, 0.639], [4.603, 5.62, 1.146], [7.09, 2.656, 4.507], [10.232, 3.907, 0.093], [0.539, 3.951, 8.332], [6.913, 10.115, 6.473], [9.076, 4.02, 5.314], [5.504, 8.297, 5.508], [4.026, 2.349, 3.473], [8.729, 3.969, 7.612], [4.368, 9.55, 1.094], [0.087, 9.028, 1.962], [0.953, 1.617, 9.627], [8.187, 6.333, 9.368], [9.788, 6.842, 6.853], [3.883, 2.179, 8.545], [7.219, 6.069, 1.264], [6.22, 3.906, 6.626], [6.61, 6.498, 6.973], [7.738, 3.657, 9.916], [4.227, 9.951, 7.282], [6.114, 10.241, 8.934], [1.756, 8.922, 7.442], [0.179, 9.982, 4.575], [2.135, 5.594, 7.282], [2.361, 7.517, 2.388]], "Zr": [[7.044, 4.98, 8.336], [10.526, 4.948, 6.635], [9.465, 8.29, 5.196], [9.108, 2.919, 3.639], [2.363, 7.282, 8.333], [8.942, 10.162, 2.02], [2.153, 3.062, 4.356]]}}, "run_times": ["melt and quench on the learned potential PET-MAD-S 1.6 (with VASP's single points, to correct its pressure), 6 runs (96 to 99 atoms): 6,308 to 9,882 s each on 4 vCPUs (AMD EPYC).", "r²SCAN+rVV10 relaxation in VASP, 6 runs (96 to 99 atoms): 237 to 405 s each on 16 vCPUs (AMD EPYC, Intel Xeon).", "r²SCAN response to a field in VASP, 4 runs (96 to 99 atoms): 937 to 2,702 s each on 16 vCPUs (AMD EPYC, Intel Xeon).", "r²SCAN+rVV10 force constants in VASP, 4 runs (96 to 99 atoms): 462 to 697 s each on 16 vCPUs (AMD EPYC, Intel Xeon).", "r²SCAN+rVV10 elastic constants in VASP, 5 runs (96 to 99 atoms): 731 to 1,591 s each on 16 vCPUs (AMD EPYC, Intel Xeon).", "HSE06 levels in VASP, 4 runs (96 to 99 atoms): 144 to 219 s each on 16 vCPUs (AMD EPYC, Intel Xeon).", "r²SCAN optical spectrum in VASP, 4 runs (96 to 99 atoms): 452 to 960 s each on 16 vCPUs (AMD EPYC).", "r²SCAN+rVV10 elastic constants in VASP, with no result: 1,300 s on 16 vCPUs (AMD EPYC)."]}